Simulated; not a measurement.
{"formula": "ScCo5P2", "space_group": "Immm", "property": "orbital make-up of the electronic states", "method": {"name": "r²SCAN, with Löwdin's projections of the states", "program": "our DFT code", "known_error": "In our tests on 61 crystals, our DFT code and VASP agreed within 0.05 eV on a centre and 1 point on a share nine times in ten, but another choice of orbitals often changes a share by 10 to 60% of itself, and typically moves a centre by 0.1 eV, or by 0.3 for an early metal's d and 0.7 for a metal's p."}, "notes": ["Our DFT code projects the states on free atoms' orbitals, made orthogonal by Löwdin's method, and our own script averages over energy, so counts and shares are approximate.", "A shell's centre is the mean energy of the middle 80% of its filled states, over all its element's atoms, and its marks are the means around their 10% and 90% points. Its count includes its share of the bonds, so a formally empty shell has one too.", "Energies are from the Fermi level, and states are counted down to −12 eV, or −17 for Sc 3d and P 3p. A shell may have gaps between its marks, so its centre is a mean and needn't be a level. Weight in a distant band can pull a mark far out, and the centre too.", "Densities of states are of both spins, and are converged to about 5%, except beside narrow peaks and in dips. Those at the Fermi level are averaged over about 0.1 eV, so beside a steep edge they take in its tail.", "The rest of the states lies in shells that aren't named, such as most elements' outer s, or in no orbital, as between the atoms. Most metals' empty p shells aren't projected on, so their neighbours' counts and shares take in part of that weight.", "The d shell of Sc is wide enough to take in part of the neighbours' states, so its weight in the filled states and at the Fermi level can be too high.", "The remaining notes are on the crystal's structure and ground state.", "r²SCAN puts the magnetic metals Cr, Fe and Co too low in energy beside many of their compounds, so one that has been made can seem unstable, most of all where that element is among its competing phases.", "r²SCAN can give a metal moments that are too large, or that the real one lacks, and can choose the wrong order."], "structure": {"cell": {"a": 3.457, "b": 6.404, "c": 8.609}, "sites": [["Sc", "2a", 0, 0, 0], ["Co", "2d", 0.5, 0, 0.5], ["Co", "8l", 0, 0.1927, 0.3532], ["P", "4j", 0.5, 0, 0.248]], "relaxed_in": "r²SCAN", "starting_structure": "a calculated one from the Alexandria database"}, "values": {"filled_shells": {"Sc 3d": {"electrons_per_atom": 2.0, "centre_eV": -2.51, "lower_mark_eV": -7.0, "upper_mark_eV": -0.5}, "Co 3d": {"electrons_per_atom": 7.9, "centre_eV": -2.28, "lower_mark_eV": -4.6, "upper_mark_eV": -0.7}, "P 3p": {"electrons_per_atom": 3.8, "centre_eV": -5.58, "lower_mark_eV": -7.3, "upper_mark_eV": -2.4}}, "states_at_the_fermi_level_per_eV_per_atom": 0.54, "mean_states_per_eV_per_atom_in_ranges_from_the_fermi_level": {"−1.5 to 0 eV": 1.18, "−0.3 to 0 eV": 0.56, "0 to 0.3 eV": 0.72, "0 to 1.5 eV": 0.72}, "shares_at_the_fermi_level_percent": {"Co 3d": 77, "Sc 3d": 8, "P 3p": 6, "the rest": 8}, "states_at_the_fermi_level_per_eV_per_atom_of_its_element": {"Sc 3d": 0.35, "Co 3d": 0.67, "P 3p": 0.13}}, "ground_state": {"method": "r²SCAN", "program": "our DFT code", "energy_above_hull_meV_per_atom": 139, "magnetic_order": "antiferromagnetic"}, "notes_on_the_results": {"notes": ["Within 1.5 eV of the Fermi level the density of states, per eV and atom and averaged over about 0.1 eV, is highest (1.53) at −1.30 eV. Within 1.5 eV of the Fermi level it is lowest (0.53) at −0.10 eV."]}, "run_times": {"this_property": ["Our DFT code, r²SCAN single point with density of states (16 atoms, 240 k-points, 1,520-point k-mesh for the density of states, spin-polarised): 76 s on 16 vCPUs (AMD EPYC)."]}}